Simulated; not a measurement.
{"formula": "Rb2Si2S5", "space_group": "C2/c", "property": "band gap under pressure", "method": {"name": "r²SCAN+rVV10, from cells of slightly less and more volume with the shape and atoms relaxed, at 0 K", "program": "dft", "known_error": "In our tests of r²SCAN on nine mostly stiff crystals without moments, the gap's dE/d ln V was on average 1.0 eV from the measured one and its dE/dP 7 meV per GPa, though a soft crystal's error per GPa can be many times that."}, "notes": ["The remaining notes are on the crystal's structure and ground state.", "The gap in r²SCAN+rVV10 is typically 20 to 30% too narrow, by our tests."], "caution": "Some of these results are doubtful; see the notes after them.", "values": {"gap_slope_with_pressure_meV_per_GPa": -30.3, "gap_slope_with_log_volume_eV": 0.52, "least_direct_gap_slope_with_log_volume_eV": 0.52, "hydrostatic_bulk_modulus_GPa": 17.3}, "structure": {"cell": {"a": 15.058, "b": 15.126, "c": 9.01, "beta": 106.72}, "sites": [["Rb", "8f", 0.1345, 0.071, 0.1381], ["Rb", "8f", 0.1547, 0.3635, 0.3743], ["Si", "8f", 0.0646, 0.2054, 0.6181], ["Si", "8f", 0.1057, 0.3718, 0.9005], ["S", "4e", 0, 0.5464, 0.25], ["S", "4e", 0, 0.8797, 0.25], ["S", "8f", 0.0423, 0.2856, 0.0324], ["S", "8f", 0.117, 0.1298, 0.4764], ["S", "8f", 0.1699, 0.2876, 0.7649], ["S", "8f", 0.2046, 0.4454, 0.0505]], "relaxed_in": "r²SCAN+rVV10", "starting_structure": "a calculated one from the Materials Cloud three-dimensional crystals database, as copied in the data set Massive Atomic Diversity"}, "ground_state": {"method": "r²SCAN+rVV10", "program": "dft", "energy_above_hull_meV_per_atom": 0, "band_gap_eV": 3.71, "magnetic_order": "none"}, "notes_on_the_results": {"notes": ["With 2% less and more volume (steps of 0.02 in ln V), and the shape and atoms relaxed, the pressure changes by +0.37 and −0.32 GPa, which is a bulk modulus of 17.3 GPa. Each 1% of volume changes a by 0.33%, b by 0.29% and c by 0.25%, and the angles too.", "The r²SCAN+rVV10 gap changes by −11 meV when squeezed and by +10 meV when stretched, so dE/d ln V is 0.52 eV and dE/dP is −30.3 meV per GPa.", "The gap stays direct, so the least direct gap has nearly the same slope.", "A slope of under 1 eV in the volume is within the method's error, so even its sign is unsure."]}, "run_times": {"this_property": ["r²SCAN+rVV10 relaxation in a fixed cell, 9 runs (36 atoms, 48 k-points): from 30 s (3 steps) to 63 s (5 steps) on 16 vCPUs (AMD EPYC), summing to 6.7 min.", "r²SCAN+rVV10 single point with band energies, 3 runs (36 atoms, 12 k-points, bands at 35 k-points): 25 s each on 16 vCPUs (AMD EPYC), summing to 75 s.", "Together these used 2.1 vCPU-hours."]}}